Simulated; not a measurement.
{"property": "adsorption energy", "adsorbate": "WCp2H2", "adsorbate_name": "bis(cyclopentadienyl)dihydridotungsten", "adsorbate_formula": "C10H12W", "surface": "α-cristobalite SiO₂(101) with 4.9 single silanols per nm²", "series": ["Adsorption of compounds of W on α-cristobalite SiO₂(101) with 4.9 single silanols per nm², changing the ligands", "Adsorption of WCp2H2 on the metals, nitrides and oxides that meet in selective deposition, changing the surface"], "definition": "The energy of the slab with one adsorbate, less those of the relaxed clean slab and the free adsorbate, so that a negative one means binding. It has no zero-point, thermal or spin–orbit term.", "method": "Plane-wave PAW DFT, with a dipole correction and Gaussian smearing of 0.01 eV, extrapolated to none. r²SCAN+rVV10 relaxed the slabs at a cutoff of 570 eV with the Γ point. rev-vdW-DF2, RPBE-D3, HSE06-D3 and ωB97M-V are self-consistent single points on those structures, at 510 eV (570 for ωB97M-V). D3 is the dftd3 library's, with zero damping for RPBE and Becke–Johnson damping for HSE06. The free adsorbate is in a box, at Γ, relaxed from a conformer that the learned potential OrbMol chose. The DFT code's cutoffs are the middle of a smooth edge, and its single points have its search for lower electronic states. The slab's runs have no spin, and that with the adsorbate was tested for a magnetic state.", "slab": "The slab was cut from the bulk crystal, with two sheets of tetrahedra. Its lowest layers are held at the bulk's places, and their cut bonds are capped with H. Its top was annealed with the learned potential PET-MAD-S 1.6, and r²SCAN+rVV10 then chose among several forms. Its cell has 64 O, 32 Si and 16 H, and one adsorbate on one side, which is 0.61 per nm².", "search": "The learned potential PET-MAD with D3 and another learned potential proposed poses from 240 starts and 48 further moves. DFT took a few steps in 14 trials, and went on to relax 3. The search was for the whole molecule, and didn't look for its reactions, whose products may lie much lower. A further search with PET-MAD, from 80 more starts, let the molecule's ligands slip on its metal, and DFT's trials include its best whole poses. Starts were put in contact, so a barrier may lie between the gas and a structure here.", "known_errors": "Against 14 measured energies of small molecules on hydroxylated silica, r²SCAN+rVV10 failed our check. It missed them by 0.51 eV on average (95% of their mean), mostly binding too strongly, and changes between like cases by 0.30 eV (326%). The other methods' errors in the energies were 83% in rev-vdW-DF2, 78% in RPBE-D3, 101% in HSE06-D3 and 93% in ωB97M-V. All but one of those cases set a powder against the best site of a small patch of glass, which has deep hollows and strained Si. They leave out additions across a Si–O bond, by a rule made after the first results. On quartz, the one crystal, r²SCAN+rVV10's error was 5%. None of those adsorbates had W. In 76 adsorptions of molecules on silicon and, less often, its oxide and nitride, mostly weak ones, the mean differences from our values corrected to CCSD(T) were 8% (0.05 eV) for r²SCAN+rVV10, 10% for rev-vdW-DF2, 12% for ωB97M-V, 15% for RPBE-D3 and 17% for HSE06-D3. In 70 random cases, two searches that were at least as thorough as this one differed by over 0.05 eV in five (by up to 1.2 eV, or about 50%), and in a sixth only one of them found a minimum with the molecule whole. So a lower structure is missed in a few per cent or more. In 25 cases, 1.3 to 2 times the area moved the energy by 0.02 eV on average (1%), and 0.19 at most. In 27 cases on nine crystalline faces, a slab half as thick again moved it by 0.01 eV on average (1%) and 0.08 at most, but on rutile TiO₂(110) the thickness moved it by up to 0.3 eV (12%).", "adsorption_energy_eV": {"r²SCAN+rVV10": -1.1, "rev-vdW-DF2": -0.98, "RPBE-D3": -1.07, "HSE06-D3": -1.2, "ωB97M-V": -1.16}, "agreement": "The 5 functionals agree on the sign. They span 0.22 eV, or 20% of r²SCAN+rVV10's value.", "log10_of_the_desorption_rate_per_s": {"about": "Only an estimate, which takes the binding energy for the barrier. Its prefactor of 1e16 per second is assumed, and could be off by two or three powers of ten. Each 0.1 eV of error in the energy is about another, and r²SCAN+rVV10 mostly binds too strongly, so the true rate is probably higher, and may lie outside the range. A reaction may come first.", "150 °C": {"r²SCAN+rVV10": 3, "range_over_the_functionals": [2, 4]}, "300 °C": {"r²SCAN+rVV10": 6, "range_over_the_functionals": [5, 7]}}, "in_r²SCAN+rVV10": {"geometry": {"about": "A bond here is a distance within 0.4 Å of the sum of two covalent radii, or 0.3 Å with H.", "binding": "No atom of it is within bonding distance of the surface, and it has no ordinary hydrogen bond.", "pair_that_comes_nearest_to_a_bond_ang": {"adsorbate W to surface H": 2.7}, "height_of_its_lowest_C_over_the_outermost_O_ang": 0.96, "its_most_changed_bonds_free_and_adsorbed_ang": {"W–C": [[2.344, 2.366], [2.266, 2.285], [2.343, 2.361], [2.266, 2.283]], "W–H": [[1.693, 1.707], [1.693, 1.7]]}, "largest_move_in_the_slab_but_for_H_ang": {"O": 0.33}, "shortest_distance_to_its_periodic_images_ang": 7.26}, "parts_of_the_energy_eV": {"straining_the_slab": 0.31, "straining_the_adsorbate": 0.03, "joining_the_two_in_those_shapes": -1.44}, "rVV10's_term_within_the_whole_eV": -0.4, "bader_charges_e": {"net_on_the_adsorbate's_atoms": 0.13}, "dipole_of_the_free_adsorbate_debye": 1.34, "shift_of_the_vacuum_level_on_adsorption_eV": -0.88, "other_relaxed_structures": [{"binding": "No atom of it is within bonding distance of the surface, and it has no ordinary hydrogen bond.", "energy_from_the_same_zero_eV": -1.0}], "structure": {"about": "In Å, from the slab's nearest atom, with z along the outward normal.", "cell_ang": [[12.857, 0.0, 0.0], [-2.052, 12.692, 0.0], [0.0, 0.0, 29.0]], "adsorbate": ["W -1.20 1.86 1.78", "C -1.81 0.89 3.73", "C -2.52 2.13 3.55", "C -3.39 2.00 2.42", "C -3.24 0.68 1.92", "C -2.28 0.01 2.71", "H -1.12 0.64 4.52", "H -2.45 2.99 4.19", "H -4.08 2.74 2.05", "H -3.75 0.27 1.06", "H -1.94 -1.00 2.55", "C 0.01 3.17 0.23", "C -0.83 3.99 1.04", "C -0.38 3.84 2.39", "C 0.71 2.91 2.41", "C 0.95 2.51 1.06", "H -0.07 3.06 -0.84", "H -1.59 4.65 0.67", "H -0.76 4.39 3.24", "H 1.30 2.61 3.27", "H 1.70 1.82 0.73", "H -0.23 0.48 1.57", "H -1.67 1.41 0.20"], "nearest_atoms_of_the_slab": ["H 0.00 0.00 0.00", "H -2.96 2.56 -0.15", "H -2.43 -0.32 -0.75", "O -3.27 -0.68 -1.05", "O -0.84 1.23 -2.53", "O 0.26 -0.48 -0.81", "O 0.49 4.70 -2.83", "O -3.66 2.97 -0.69", "O -2.01 4.56 -2.08", "O 1.73 1.38 -2.09", "Si 0.48 0.36 -2.18", "Si -0.97 5.35 -3.05", "H -5.90 2.58 -0.79", "Si 2.03 5.10 -2.54", "O 2.14 5.70 -1.04", "Si -3.29 3.58 -2.15", "O 2.88 3.73 -2.67", "Si 2.78 2.17 -3.05", "O -3.04 2.41 -3.25", "Si -2.03 1.21 -3.63"]}}, "orbital_levels_from_the_vacuum_eV": {"about": "A thin slab's edges differ from a thick crystal's, and may be those of either face. An empty level within 1.2 eV of the vacuum is left out.", "r²SCAN+rVV10": {"clean_slab_over_the_whole_zone": {"highest_filled": -8.31, "lowest_empty": -1.59}, "free_adsorbate": {"highest_filled": -3.97}, "with_the_adsorbate_on_the_mesh": {"highest_filled": -4.48, "shares_of_those_on_the_adsorbate": [0.94]}}, "HSE06": {"clean_slab_over_the_whole_zone": {"highest_filled": -9.17, "lowest_empty": -1.4}, "free_adsorbate": {"highest_filled": -4.42}, "with_the_adsorbate_on_the_mesh": {"highest_filled": -4.92, "shares_of_those_on_the_adsorbate": [0.94]}}}, "runs_below": "They are those on the slab with its adsorbate, and any that ran out of memory. The references' had like inputs, and are left out with their warnings. The first steps were stopped after six on purpose, which the DFT code can call a failure.", "run_times": ["relaxations with a learned potential, and not DFT (135 atoms): 53 s on one shared H100.", "search for poses with the learned potential PET-MAD-S 1.6.0 and D3, 2 runs (135 atoms): 1,434 to 2,286 s each on 16 vCPUs (AMD EPYC, Intel Xeon).", "r²SCAN+rVV10 first steps from several poses in the DFT code, 4 runs (135 atoms): 205 to 581 s each on 8 vCPUs (AMD EPYC, Intel Xeon).", "r²SCAN+rVV10 relaxation, 3 runs (135 atoms): 298 to 526 s each on 8 vCPUs (AMD EPYC).", "run in the DFT code that needed more memory, 2 runs: 146 to 151 s each on 8 vCPUs (AMD EPYC).", "r²SCAN+rVV10 single point, 2 runs (135 atoms): 134 to 180 s each on 16 vCPUs (AMD EPYC, Intel Xeon).", "rev-vdW-DF2 and RPBE single points (135 atoms): 34 s on 8 vCPUs (AMD EPYC).", "HSE06 single point (135 atoms): 12 s on one H200.", "ωB97M-V single point (135 atoms): 27 s on one H200."]}